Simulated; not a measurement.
{"formula": "TiNi6Ge", "space_group": "P4/mmm", "property": "relaxed structure and formation energy", "method": {"name": "r²SCAN", "program": "dft", "known_error": "On alloys and other crystals with few anions or none in our tests, it missed measured formation enthalpies by 0.05 eV per atom and volumes by 1.5% on average. Its competing phases and elements may have used any of our builds. Put on one zero, their energies agreed within 0.13 meV per atom in nine of ten, but about one magnetic run in fifty ended in another state."}, "notes": ["A learned potential took the relaxation's first steps, and DFT finished it. No distortion of lower symmetry was looked for, except any that an order of spins or orbitals brings, so the crystal may be unstable against one.", "The hull is built from a list of measured and predicted phases of these elements, in the same method. Most of those were relaxed by a learned potential and then loosely by DFT, which in a few left the potential's cell as it was.", "In our tests the cohesive energies of 22 transition metals missed by 0.4 eV per atom on average, and a compound carries its elements' errors in proportion.", "The states at the Fermi level are averaged over about 0.1 eV.", "A label such as Ni1 counts that element's sites, in the structure's order.", "The formation energy is relative to ω-Ti (lower in r²SCAN than its usual form), ferromagnetic fcc Ni and diamond Ge.", "Our list of phases has no other structure of this formula, so none was compared."], "structure": {"cell": {"a": 5.02, "c": 3.555}, "sites": [["Ti", "1a", 0, 0, 0], ["Ni", "2f", 0, 0.5, 0], ["Ni", "4k", 0.2501, 0.2501, 0.5], ["Ge", "1c", 0.5, 0.5, 0]], "relaxed_in": "r²SCAN", "before_relaxation": {"source": "a calculated one from the Alexandria database", "space_group": "P4/mmm", "cell": {"a": 5.071, "c": 3.607}, "sites": [["Ti", "1a", 0, 0, 0], ["Ni", "2f", 0, 0.5, 0], ["Ni", "4k", 0.2495, 0.2495, 0.5], ["Ge", "1c", 0.5, 0.5, 0]]}}, "values": {"formation_energy_eV_per_atom": -0.335, "energy_above_hull_meV_per_atom": 20, "cohesive_energy_eV_per_atom": 4.9, "band_gap_eV": 0.0, "states_at_fermi_level_per_eV_per_atom": 0.33, "unenhanced_sommerfeld_coefficient_mJ_per_K2_per_mol_of_atoms": 0.77, "density_g_per_cm3": 8.76, "volume_Å3_per_atom": 11.2, "magnetic_order": "none", "dimensions_of_bonding": 3, "is_polar": false, "nearest_neighbours_Å": {"Ni–Ge": 2.51, "Ni–Ni": 2.51, "Ti–Ni": 2.51}, "neighbours": {"Ti": "12 Ni at 2.51 Å [cuboctahedron]", "Ni1": "2 Ti at 2.51 Å, 2 Ge at 2.51 Å and 8 Ni at 2.51 Å [cuboctahedron]", "Ni2": "8 Ni at 2.51 Å, 2 Ge at 2.51 Å and 2 Ti at 2.51 Å [cuboctahedron]", "Ge": "12 Ni at 2.51 Å [cuboctahedron]"}, "shortest_distances_of_other_pairs_Å": {"Ti–Ge": 3.55, "Ti–Ti": 3.56, "Ge–Ge": 3.56}, "lowest_mixture_of_other_formulas": [{"formula": "Ni3Ge", "space_group": "Pm-3m", "share_of_atoms": 0.5, "formation_energy_eV_per_atom": -0.244, "structure_is_from": "the Materials Project"}, {"formula": "TiNi3", "space_group": "P6_3/mmc", "share_of_atoms": 0.5, "formation_energy_eV_per_atom": -0.465, "structure_is_from": "the Materials Project"}], "energy_above_that_mixture_meV_per_atom": 20}, "notes_on_the_results": {"notes": ["The relaxed crystal is itself among the listed phases, one from Alexandria.", "No lower state came from starting with parallel spins."]}, "run_times": {"relaxation_and_ground_state": ["The learned potential PET-OMat, first guess at the structure, which DFT may not use (8 atoms): 10 s on 4 vCPUs (AMD EPYC).", "r²SCAN single point, 5 runs (8 atoms): from 9 s (350 k-points, light settings) to 15 s (980 k-points) on 4 vCPUs (AMD EPYC), summing to 61 s.", "r²SCAN relaxation (8 atoms, 432 k-points, 5 steps): 14 s on 4 vCPUs (AMD EPYC).", "r²SCAN single point with band energies (8 atoms, 504 k-points, bands at 249 k-points): 16 s on 4 vCPUs (AMD EPYC).", "Together these used 6.7 vCPU-minutes."]}}